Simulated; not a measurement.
{"formula": "Na2IrO3", "space_group": "C2/m", "property": "the electronic and static permittivities, Born charges and optical vibrations at Γ", "method": {"name": "the dielectric response, starting from the crystal as relaxed in PBE0", "program": "our DFT code", "run_in": "PBE0", "as_run": ["Our DFT code calculated the response to a field and the vibrations at Γ by perturbation theory in PBE0, for the relaxed crystal, in its magnetic order and averaged over that order's domains. The force constants come from a coarser k-mesh than usual, on which soft polar vibrations come out too soft."], "by_quantity": ["birefringence: PBE0, of the electrons alone, at long wavelengths; in size", "refractive index: PBE0, of the electrons alone, at long wavelengths"], "in_general": "Perturbation theory gives the electronic permittivity and, except in most magnets, the Born charges. Where it can't take the ground state's functional, another stands in. Harmonic vibrations give the ions' part. Against measurements, r²SCAN's electronic permittivity was typically 5% off (HSE06's 2%), at worst 31% high or 66% low, and the top frequency 3%. Across 120 crystals, r²SCAN's static permittivity was typically 4% off below 20, and 21% above. Our DFT code gives the electrons' response and force constants. A repeat uses VASP. Our own scripts take slopes where runs give only forces or Berry phases, impose symmetry and sum rules, find the modes, and apply Gonze and Lee's formulas."}, "caution": "Some of these results are doubtful; see the notes after them.", "values": {"electronic_permittivity": 5.01, "static_permittivity": 10.6, "refractive_index": 2.239, "birefringence": 0.714, "lowest_optical_vibration_at_Γ_in_cm⁻¹": 120, "highest_vibration_at_Γ_without_the_longitudinal_shift_in_cm⁻¹": 592, "highest_vibration_at_Γ_with_the_longitudinal_shift_in_cm⁻¹": 628}, "structure": {"cell": {"a": 5.45, "b": 9.39, "c": 5.588, "beta": 109.32}, "sites": [["Na", "2a", 0, 0, 0], ["Na", "2d", 0, 0.5, 0.5], ["Na", "4g", 0, 0.3406, 0], ["Ir", "4h", 0, 0.1677, 0.5], ["O", "4i", 0.203, 0, 0.7052], ["O", "8j", 0.2483, 0.1848, 0.2963]], "relaxed_in": "PBE0", "starting_structure": "a calculated one from the Materials Project"}, "notes_on_the_results": {"notes": ["Our DFT code calculated the response to a field and the vibrations at Γ by perturbation theory in PBE0, for the relaxed crystal, in its magnetic order and averaged over that order's domains. The force constants come from a coarser k-mesh than usual, on which soft polar vibrations come out too soft.", "Electronic permittivity ε∞, with the ions held: 5.61 along b, and from 3.18 to 6.24 in the plane of a and c, with a mean of 5.01. Well below the gap and above the vibrations, the mean gives a refractive index of 2.239, and the birefringence is 0.714.", "Born charges in e, as means over directions: Na1 +1.21 (principal values +0.84, +1.26 and +1.53), Na2 +0.97 (principal values +0.50, +1.17 and +1.23), Na3 +1.17 (principal values +0.89, +1.10 and +1.53), Ir +3.37 (principal values +1.59, +4.20 and +4.33), O1 −1.93 (principal values −3.09, −1.87 and −0.83), O2 −1.85 (principal values −2.95, −1.79 and −0.82).", "Static permittivity, with the ions free and the cell held: 11.2 along b, and from 7.93 to 12.8 in the plane of a and c, with a mean of 10.6. Of the 5.64 that the ions add to the mean, 0.93 comes from the vibration at 120 cm⁻¹ (kinetic energy 88% Na), 0.86 from that at 154 cm⁻¹ (80% Na and 11% Ir) and 0.80 from that at 467 cm⁻¹ (89% O and 11% Ir). The polar vibrations' mean frequency, weighted by what each adds and taken over inverse squares, is 195 cm⁻¹.", "Optical vibrations at Γ, without the longitudinal shift, run from 120 to 592 cm⁻¹, and number 33. The lowest one's kinetic energy is 88% Na, and the highest one's 100% O. With the field that a long polar wave brings, the highest frequency in any direction is 628 cm⁻¹, and that vibration's kinetic energy is 88% O and 10% Ir."]}, "run_times": {"this_calculation": ["Our DFT code, PBE0 DFPT Γ-point phonons with their ground state (24 atoms, 18 k-points, spin-polarised): 1.7 h on 32 vCPUs (AMD EPYC).", "Our DFT code, PBE0 single point (24 atoms, 32 k-points, spin-polarised): 63 s on 16 vCPUs (AMD EPYC).", "Our DFT code, PBE0 DFPT permittivity and Born charges with their ground state (24 atoms, 32 k-points, spin-polarised): 29 min on 32 vCPUs (AMD EPYC).", "Together these used 71 vCPU-hours."]}}